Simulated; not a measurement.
{"formula": "RbNaHfF6", "space_group": "P-31c", "property": "spin–orbit splittings at the band edges", "method": {"name": "r²SCAN with spin–orbit coupling", "program": "dft", "known_error": "In our tests on 11 semiconductors with no atom heavier than tellurium, r²SCAN's split-off energies were typically 5% under the measured ones (in Carrier and Wei, arXiv:cond-mat/0403409), while its gaps are usually too narrow, and its spin splittings have had only one test against measurement (Sakano et al., arXiv:1205.3005)."}, "notes": ["The bands, and so the gap, were made self-consistent with spin–orbit coupling, with no atom moved.", "The crystal has an inversion, which with time reversal keeps every level twofold, so no band's spins are split.", "The remaining notes are on the crystal's structure and ground state.", "The gap of a halide in r²SCAN is typically 25 to 35% too narrow, by our tests."], "values": {"r²SCAN_gap_without_the_coupling_eV": 7.96, "r²SCAN_gap_with_the_coupling_eV": 7.95, "valence_top_at": "Γ", "conduction_bottom_at": "Γ", "valence_spin_splitting_meV": 0, "valence_spin_splitting_coefficient_α_eV_Å": 0, "conduction_spin_splitting_meV": 0, "conduction_spin_splitting_coefficient_α_eV_Å": 0}, "structure": {"cell": {"a": 5.827, "c": 11.611}, "sites": [["Rb", "2b", 0, 0, 0], ["Na", "2c", "1/3", "2/3", 0.25], ["Hf", "2d", "2/3", "1/3", 0.25], ["F", "12i", 0.0366, 0.3964, 0.6528]], "relaxed_in": "r²SCAN", "starting_structure": "a calculated one from the Alexandria database"}, "ground_state": {"method": "r²SCAN", "program": "dft", "energy_above_hull_meV_per_atom": 28, "magnetic_order": "none"}, "notes_on_the_results": {"notes": ["Without the coupling, neither edge is a threefold level that lies clear of the other bands, so no split-off energy is given."]}, "run_times": {"this_property": ["r²SCAN+SOC single point with band energies (18 atoms, 32 k-points, with a search for the band edges over many further k-points): 9 s on 16 vCPUs (AMD EPYC)."]}}